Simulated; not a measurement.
{"formula": "InGaN2", "space_group": "Pmc2_1", "property": "point defect", "of": {"defect": "O on N's site", "site": ["N", "2b", 0.5, 0.3573, 0.1423]}, "method": {"name": "HSE06 supercell at one k-point, with the atoms held where r²SCAN left them after a search in PBEsol, and corrected for its size", "program": "VASP 6.6.1, with our DFT code for the band gap and the permittivities, and pydefect 0.10.1 for the correction", "known_error": "Twenty donors' levels were 0.13 eV from measured ones on average, but the eight deeper than 0.1 eV were 0.3 off and the worst 1.2."}, "notes": ["A DX centre isn't ruled out, since the search has missed that deep state of charge −1 in other such donors. Only the nearest neighbours are listed, so longer bonds may be left out.", "A shallow level's depth isn't the hybrid's own, since the model takes its mass and permittivity from the study in r²SCAN."], "caution": "Some of these results are doubtful; see the notes after them.", "structure": {"cell": {"a": 3.344, "b": 5.855, "c": 5.452}, "sites": [["In", "2a", 0, 0.1736, 0], ["Ga", "2b", 0.5, 0.3394, 0.499], ["N", "2a", 0, 0.1838, 0.6014], ["N", "2b", 0.5, 0.3573, 0.1423]], "relaxed_in": "r²SCAN", "starting_structure": "an ordered model of a disordered alloy, made by putting other elements into a structure from the Materials Project or the Crystallography Open Database and relaxing it with the learned potential PET-OMat"}, "values": {"host_band_gap_eV": 1.59, "stable_charges": [1, 0], "transition_levels": [{"charges": "+1/0", "above_valence_band_eV": 1.57, "below_conduction_band_eV": 0.01, "kind": "shallow donor"}]}, "ground_state": {"method": "r²SCAN", "program": "our DFT code", "energy_above_hull_meV_per_atom": 33, "magnetic_order": "none"}, "notes_on_the_results": {"notes": ["Charges from +1 to −1 were calculated, in a supercell of 64 atoms whose images lie 10.4 Å apart. There, at one mean-value k-point, away from Γ, VASP relaxed eight defect structures with PBEsol, and then, with r²SCAN, the best at each charge that the defect held. A relaxation stops, often at its first step in the second functional, once it is predicted to gain under 4 meV more in the first or 8 meV in the second, and that gain is counted. One that runs out of steps may have up to 50 meV left. The size correction (after Kumagai and Oba) uses a static permittivity of 11.2 to 12.4 by axis. Of two sites it is on the one that is lowest at a charge of +1, by 0.13 eV in PBEsol. Its other charges were started only there, and on another site its levels may differ.", "VASP then ran HSE06 on two of the defect's structures and on the perfect cell, with the atoms held. Those are the states that were stable in r²SCAN or might become so, and the hybrid hasn't tested any other charge. The valence-band top is the perfect cell's highest level, moved by r²SCAN's step from its k-point to the true top, and the gap of 1.6 eV is HSE06's by our DFT code.", "As the Fermi level rises through the gap, the defect's charge goes from +1 to 0. (+1/0) is shallow: no deeper state of its electron was found, and a hydrogen-like model with a calculated band mass of 0.12 free-electron masses binds it by roughly 0.012 eV. No negative state was found to be stable in the gap.", "Counting from the valence-band top, the study from r²SCAN's energies, in the same gap, has (+1/0) shallow, about 0.012 eV from the conduction-band bottom by a hydrogen-like model.", "At a charge of +1, it has 2 Ga at 2.01 Å and 2 In at 2.21 Å, where N had 2 Ga at 1.94 Å and 2 In at 2.13 Å.", "In HSE06 some of the charge is in a band at a charge of 0, so that state is left out.", "These further numbers aren't settled. A state at a charge of 0 isn't counted, since some of the charge is in a band. If it is counted, then by HSE06's own states, at +1 and 0, (+1/0) lies 0.80 eV inside the conduction band. The energy of so spread an electron depends on the cell. At its one k-point, the perfect crystal's lowest empty level lies 1.21 eV above the conduction-band bottom, and the electron gains up to 0.15 eV by exchange with itself.", "The remaining notes are on the crystal's structure and ground state.", "At its size, the gap in r²SCAN is typically 20 to 40% too narrow, by our tests, and can be under half the real one."]}, "run_times": {"this_property": ["Our DFT code, r²SCAN single point (8 atoms, 90 k-points): 5 s on 4 vCPUs (AMD EPYC).", "Our DFT code, HSE06 single point (8 atoms, 160 k-points): 19 s on 16 vCPUs (AMD EPYC).", "Our DFT code, r²SCAN single point with band energies (8 atoms, 250 k-points, bands at 4 k-points): 8 s on 4 vCPUs (AMD EPYC).", "Our DFT code, r²SCAN DFPT Γ-point phonons, permittivity and Born charges with their ground state (8 atoms, 224 k-points, further k-points of its own for the field's response): 33 s on 16 vCPUs (AMD EPYC).", "pydefect, finite-size charge corrections, 8 runs: 2 to 3 s each on 4 vCPUs (AMD EPYC), summing to 19 s.", "Its runs, timed or not, include those on the perfect crystal, and the semilocal search for the defect's structures."]}}